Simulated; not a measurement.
{"formula": "Y2Ir2Sn", "space_group": "Immm", "property": "electric field gradients and quadrupole couplings", "method": {"name": "r²SCAN", "program": "dft", "known_error": "These runs use's own PAW data, which differ from the ground state's."}, "notes": ["The gradients are for atoms at rest. Vzz is the tensor's principal value of largest size. A coupling is the size of eQVzz/h, for the isotope's tabulated quadrupole moment Q (Stone, IAEA, INDC(NDS)-0833, 2021).", "Spin–orbit coupling is left out, which can move the gradients at and beside Ir and Sn. In our tests it moved some heavy elements' by next to nothing, and Bi's in Bi₂Se₃ by over half."], "caution": "Some of these results are doubtful; see the notes after them.", "structure": {"cell": {"a": 4.349, "b": 5.842, "c": 8.461}, "sites": [["Y", "4i", 0, 0, 0.2955], ["Ir", "4g", 0, 0.2808, 0], ["Sn", "2b", 0, 0.5, 0.5]], "relaxed_in": "r²SCAN", "starting_structure": "a calculated one from the Alexandria database"}, "values": {"sites": {"Y": {"Vzz_1e21_V_per_m2": -6.85, "asymmetry": 0.59}, "Ir": {"Vzz_1e21_V_per_m2": 23.2, "asymmetry": 0.83, "Vzz_axis": "along c", "isotope": "191Ir", "quadrupole_coupling_size_MHz": 458, "highest_NQR_line_MHz": 254}, "Sn": {"Vzz_1e21_V_per_m2": -13.7, "asymmetry": 0.61}}}, "ground_state": {"method": "r²SCAN", "program": "dft", "energy_above_hull_meV_per_atom": 22, "magnetic_order": "none"}, "notes_on_the_results": {"notes": ["By Löwdin's projections in the DFT code, Ir's d orbitals hold 8.16 electrons, and dxy + dx²−y² − (dxz + dyz)/2 − dz² is −0.15, with z along the axis of Vzz. These counts move charge from anions to cations, so they compare only between sites with like neighbours, and to about 0.03 electron. A positive imbalance makes Vzz more positive, but uneven p orbitals, which aren't counted, often outweigh it.", "The gradient at Ir is less sure than the known error says.", "At Y and Sn, a coarser mesh of k-points may change the gradient by up to a quarter, or by 0.04 × 10²¹ V/m² where it is small.", "Where the asymmetry is near 1, Vzz's sign and axis say little.", "The remaining notes are on the crystal's structure and ground state.", "The crystal lies 22 meV per atom above another structure of this formula, one from Alexandria in space group C2/c."]}, "run_times": {"this_property": ["r²SCAN single point with electric field gradients (5 atoms, 4,000 k-points): 2.4 min on 4 vCPUs (Intel Xeon).", "r²SCAN single point with electric field gradients on a coarser k-mesh as a check (5 atoms, 1,728 k-points): 28 s on 4 vCPUs (Intel Xeon).", "r²SCAN single point (5 atoms, 864 k-points): 17 s on 4 vCPUs (AMD EPYC).", "Together these used 12 vCPU-minutes."]}}